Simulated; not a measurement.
{"formula": "Y(CH3ON)2(HCO2)3", "space_group": "C2", "property": "relaxed structure and formation energy", "method": {"name": "r²SCAN", "program": "dft", "known_error": "On compounds other than oxides and halides in our tests, it missed measured formation enthalpies by 0.06 eV per atom and volumes by 1.6% on average. Its competing phases and elements may have used any of our builds. Put on one zero, their energies agreed within 0.13 meV per atom in nine of ten, but about one magnetic run in fifty ended in another state."}, "notes": ["The hull is built from a list of measured and predicted phases of these elements, in the same method. Most of those were relaxed by a learned potential and then loosely by DFT, which in a few left the potential's cell as it was.", "In our tests the cohesive energies of 22 transition metals missed by 0.4 eV per atom on average, and a compound carries its elements' errors in proportion.", "The formation energy leaves out zero-point energy, which matters with so much hydrogen, and in our tests those of compounds rich in N–H bonds lay 0.06 to 0.19 eV per atom below their measured enthalpies.", "An organic compound can lie far above the hull and still keep, since its bonds change only over high barriers.", "A label such as H1 counts that element's sites, in the structure's order.", "Another structure of this formula may hold other molecules, as an isomer does, and then isn't a form of the same compound.", "The gap in r²SCAN is typically 20 to 30% too narrow, by our tests."], "structure": {"cell": {"a": 11.301, "b": 7.071, "c": 6.531, "beta": 108.93}, "sites": [["N", "4c", 0.1508, 0, 0.9696], ["H", "2a", 0, 0.6018, 0], ["H", "4c", 0.0125, 0.9773, 0.6817], ["H", "4c", 0.1246, 0.1366, 0.9737], ["H", "4c", 0.1884, 0.1495, 0.3896], ["H", "4c", 0.2189, 0.9413, 0.0968], ["Y", "2b", 0, 0.5179, 0.5], ["C", "2a", 0, 0.4473, 0], ["C", "4c", 0.089, 0.9001, 0.799], ["C", "4c", 0.2394, 0.2207, 0.5432], ["O", "4c", 0.0037, 0.3637, 0.8316], ["O", "4c", 0.1123, 0.7326, 0.7672], ["O", "4c", 0.147, 0.6871, 0.3706], ["O", "4c", 0.1767, 0.3313, 0.6202]], "relaxed_in": "r²SCAN", "before_relaxation": {"source": "a measured one from the Crystallography Open Database", "space_group": "C2", "cell": {"a": 11.262, "b": 7.137, "c": 6.587, "beta": 109.52}, "sites": [["N", "4c", 0.1526, 0, 0.9631], ["H", "2a", 0, 0.5841, 0], ["H", "4c", 0.0234, 0.9641, 0.6957], ["H", "4c", 0.133, 0.115, 0.9748], ["H", "4c", 0.1951, 0.1803, 0.3942], ["H", "4c", 0.2149, 0.9497, 0.0618], ["Y", "2b", 0, 0.5188, 0.5], ["C", "2a", 0, 0.4538, 0], ["C", "4c", 0.0897, 0.9039, 0.7989], ["C", "4c", 0.235, 0.2237, 0.5336], ["O", "4c", 0.0079, 0.3733, 0.8357], ["O", "4c", 0.1087, 0.7373, 0.764], ["O", "4c", 0.1539, 0.6792, 0.382], ["O", "4c", 0.1699, 0.3206, 0.6143]]}}, "values": {"formation_energy_eV_per_atom": -1.063, "energy_above_hull_meV_per_atom": 121, "cohesive_energy_eV_per_atom": 4.88, "band_gap_eV": 5.15, "gap_is_direct": false, "least_direct_gap_eV": 5.21, "density_g_per_cm3": 2.11, "volume_Å3_per_atom": 9.87, "magnetic_order": "none", "dimensions_of_bonding": 3, "is_polar": true, "nearest_neighbours_Å": {"N–H": 1.01, "H–C": 1.09, "C–O": 1.25, "Y–O": 2.31}, "neighbours": {"N": "2 H at 1.01 and 1.02 Å (121° apart) and 1 C at 1.31 Å", "H1, H2 and H4": "1 C at 1.09 to 1.10 Å", "H3": "1 N at 1.01 Å, facing 1 O at 2.12 Å (N–H···O 150°)", "H5": "1 N at 1.02 Å, facing 1 O at 2.00 Å (N–H···O 167°)", "Y": "8 O (2 at 2.31, 2 at 2.35 and 4 at 2.41 Å)", "C1 and C3": "1 H at 1.09 to 1.10 Å and 2 O at 1.25 to 1.26 Å (O–C–O 124 to 125°)", "C2": "1 H at 1.10 Å, 1 O at 1.25 Å and 1 N at 1.31 Å (O–C–N 125°)", "O1, O2, O3 and O4": "1 C at 1.25 to 1.26 Å and 1 Y at 2.31 to 2.41 Å"}, "lowest_mixture_of_other_formulas": [{"formula": "NH4HCO3", "space_group": "Pccn", "share_of_atoms": 0.4, "formation_energy_eV_per_atom": -0.936, "structure_is_from": "the Materials Project"}, {"formula": "Y(CO3)(OH)", "space_group": "P2_12_12_1", "share_of_atoms": 0.28, "formation_energy_eV_per_atom": -2.341, "structure_is_by_analogy": true}, {"formula": "NH4CH2O2N", "space_group": "Ibam", "share_of_atoms": 0.22, "formation_energy_eV_per_atom": -0.701, "structure_is_from": "the Materials Project"}, {"formula": "C", "share_of_atoms": 0.1}], "energy_above_that_mixture_meV_per_atom": 121}, "measured": ["Measured at an unlisted temperature: a = 11.262 Å, b = 7.137 Å, c = 6.587 Å and β = 109.52° (Samarasekere et al., Crystal Growth & Design, 2015; COD 4512643). The relaxed volume is 1.1% smaller. In the measured cell, the relaxed fractional coordinates put every atom but H within 0.11 Å of its measured place, and every H within 0.23 Å. A measured place of H is often rough, above all where it was found with X-rays, which hardly see H and put it too near the atom that it is bonded to.", "Measured: volume 9.98 Å³/atom (293 K, diffraction)."], "notes_on_the_results": {"notes": ["DFT reaches this structure both by itself and after a learned potential has taken the relaxation's first steps. No distortion of lower symmetry was looked for, except any that an order of spins or orbitals brings, so the crystal may be unstable against one.", "The formation energy is relative to N₂ molecules, H₂ molecules, hcp Y (ferromagnetic in r²SCAN, unlike the real metal; the moments lower that metal by about 40 meV per Y atom), graphite and O₂ molecules.", "Another structure of this formula, a measured one (COD 1562659) in space group C222_1, lies 6 meV per atom below the crystal. That structure has a formation energy of −1.070 eV per atom and 10.4 Å³ per atom, and is listed with 50 atoms in its primitive cell. On its own mesh of k-points, that structure's gap is 5.1 eV in r²SCAN.", "No moments survive from a start with parallel spins.", "The band gap is indirect, from the zone-boundary point k = (1, 0, −0.5) to a point near k = (0.01, 0.55, 0.48). The least direct gap lies at a point near k = (1, 0.39, −0.5). Here k is in the reciprocal axes of the conventional cell."]}, "run_times": {"relaxation_and_ground_state": ["The learned potential PET-MAD, first guess at the structure, which DFT may not use (25 atoms): 20 s on 4 vCPUs (AMD EPYC).", "r²SCAN single point, 3 runs (25 atoms): from 6 s (48 k-points, spin-polarised) to 12 s (180 k-points) on 16 vCPUs (AMD EPYC), summing to 25 s.", "r²SCAN relaxation, 2 runs (25 atoms): 9 s (24 k-points, 9 steps) and 13 s (48 k-points, 7 steps) on 16 vCPUs (AMD EPYC).", "r²SCAN single point with band energies, 3 runs (25 atoms, 48 k-points): from 7 s (bands at 30 k-points) to 12 s (bands at 88 k-points) on 16 vCPUs (AMD EPYC), summing to 28 s.", "Together these used 21 vCPU-minutes."]}}